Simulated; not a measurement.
{"formula": "Na3GdMn3O3(AsO4)3", "space_group": "P6_3/m", "property": "effective masses", "method": {"name": "r²SCAN+U without spin–orbit coupling or phonons, as the bare bands' conductivity masses, averaged over each edge's carriers at 300 K", "program": "The DFT code and BoltzTraP2 26.3.1"}, "notes": ["A carrier's mass is the harmonic mean over directions.", "The distance to the next band is the least at one k-point, among the states within 0.1 eV of the edge.", "A density-of-states mass is that of one band with both spins which would hold as many carriers.", "Spin–orbit coupling on its heavy atoms can change the masses markedly.", "The moments are held in their order, which a real crystal may have lost at 300 K. Another order, even of nearly the same energy, can halve or double a heavy mass.", "These masses can depend strongly on the U, and with the same U two codes differed by a quarter in one of our tests. Real carriers in such a crystal may hop as small polarons, which are left out.", "The remaining notes are on the crystal's structure and ground state.", "In our tests on oxides, the gap in r²SCAN with a U missed measured ones by 0.5 eV on average, and was about as often too wide as too narrow.", "r²SCAN+U can choose the wrong magnetic order, or give one to a crystal that really has none."], "caution": "Some of these results are doubtful; see the notes after them.", "values": {"electron_mass_mₑ": 2.8, "electron_masses_by_direction_mₑ": {"in the ab plane": 4.9, "along c": 1.5}, "electron_density_of_states_mass_mₑ": 3.7, "effective_density_of_conduction_states_at_300_K_per_cm3": 1.8e+20, "conduction_bottom_at": "H", "distance_to_the_next_conduction_band_of_its_spin_eV": 0.0, "distance_to_the_conduction_bottom_of_the_other_spin_eV": 1.39, "hole_mass_mₑ": 5.6, "hole_masses_by_direction_mₑ": {"in the ab plane": 22, "along c": 2.2}, "hole_density_of_states_mass_mₑ": 4.9, "effective_density_of_valence_states_at_300_K_per_cm3": 2.7e+20, "valence_top_at": "K", "distance_to_the_next_valence_band_of_its_spin_eV": 0.0, "distance_to_the_valence_top_of_the_other_spin_eV": 1.43}, "structure": {"cell": {"a": 11.101, "c": 5.994}, "sites": [["Na", "6h", 0.1031, 0.2635, 0.25], ["Gd", "2c", "1/3", "2/3", 0.25], ["Mn", "6g", 0.5, 0, 0], ["As", "6h", 0.3999, 0.2134, 0.25], ["O", "6h", 0.0876, 0.614, 0.25], ["O", "6h", 0.23, 0.1536, 0.25], ["O", "6h", 0.416, 0.0698, 0.25], ["O", "12i", 0.1764, 0.4847, 0.5196]], "relaxed_in": "r²SCAN+U (U = 1.7 eV on Mn)", "starting_structure": "a measured one from the Crystallography Open Database"}, "ground_state": {"method": "r²SCAN+U", "program": "dft", "energy_above_hull_meV_per_atom": 0, "magnetic_order": "ferromagnetic"}, "notes_on_the_results": {"notes": ["Two bands of one spin meet at the conduction bottom, to within 5 meV.", "The gap of these bands, 1.54 eV, is well under HSE06's, 3.04, but HSE06 can overstate the gaps of such compounds, so either may be the nearer."], "on_the_method": {"known_error": "We have no test on magnets or on bands as narrow as its holes', whose masses depend strongly on the functional and the U, and whose real carriers often hop as small polarons."}}, "run_times": {"this_property": ["r²SCAN+U single point with band energies, 8 runs (50 atoms, 112 k-points, spin-polarised): from 38 s (bands at 1 k-point) to 4.3 min (bands at 160 k-points) on 16 vCPUs (AMD EPYC), summing to 23 min.", "BoltzTraP2, band interpolation and Boltzmann transport (50 atoms, 12 bands, 307 irreducible k-points): 5 s on 4 vCPUs (AMD EPYC).", "Together these used 6.2 vCPU-hours."]}}